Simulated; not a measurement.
{"formula": "PtInGe", "space_group": "R-3m", "property": "plasma frequency and Fermi velocity", "method": {"name": "r²SCAN", "program": "The DFT code and BoltzTraP2 26.3.1", "known_error": "In our tests on 28 metals, its plasma frequencies missed the measured ones by 13% in the median and were mostly too high, most of all in the magnets Fe and FeSn, at 1.7 and 2.6 times the measured."}, "notes": ["BoltzTraP2 interpolated the bands from 1248 irreducible k-points. The sums over the Fermi surface are at 300 K, without spin–orbit coupling. The plasma frequency is Drude's, unscreened. All electrons are taken to have one mean free path λ, which isn't calculated. Correlations that make electrons heavier are left out."], "caution": "The crystal's structure or ground state is in some doubt; see the notes after the results.", "structure": {"cell": {"a": 4.369, "c": 21.706}, "sites": [["Pt", "6c", 0, 0, 0.2413], ["In", "6c", 0, 0, 0.374], ["Ge", "6c", 0, 0, 0.1244]], "relaxed_in": "r²SCAN", "starting_structure": "a calculated one from the Alexandria database"}, "values": {"plasma_frequency_eV": 6.47, "rms_fermi_velocity_1e5_m_per_s": 10.0, "resistivity_times_mean_free_path_1e-16_ohm_m2": 12.2, "lowest_plasma_frequency_eV": 6.38, "highest_plasma_frequency_eV": 6.51, "resistivity_times_mean_free_path_along_best_axis_1e-16_ohm_m2": 11.9, "resistivity_times_mean_free_path_along_worst_axis_1e-16_ohm_m2": 12.9}, "ground_state": {"method": "r²SCAN", "program": "dft", "energy_above_hull_meV_per_atom": 38, "magnetic_order": "none"}, "notes_on_the_results": {"notes": ["The plasma frequency is 6.51 eV in the ab plane and 6.38 along c, with a root mean square of 6.47. On their own k-mesh, these sums have 0.32 states per eV and atom at the Fermi level.", "The resistivity times λ is 11.9 × 10⁻¹⁶ Ω m² in the ab plane and 12.9 along c, with a harmonic mean of 12.2.", "The remaining notes are on the crystal's structure and ground state.", "Another structure of this formula, one from Alexandria in space group P4/nmm, lies 13 meV per atom below the crystal."]}, "run_times": {"this_property": ["r²SCAN single point with band energies, 2 runs (6 atoms, 392 k-points): 11 s (bands at 88 k-points) and 16 s (bands at 169 k-points) on 4 vCPUs (AMD EPYC).", "r²SCAN single point with band energies, 5 runs (6 atoms, 392 k-points): from 6 s (bands at 320 k-points) to 16 s (bands at 1,248 k-points) on 16 vCPUs (AMD EPYC), summing to 54 s.", "BoltzTraP2, band interpolation and Boltzmann transport, 4 runs (6 atoms, 5 bands): from 14 s (88 irreducible k-points) to 22 s (1,248 irreducible k-points) on 4 vCPUs (AMD EPYC), summing to 73 s.", "Together these used 21 vCPU-minutes."]}}